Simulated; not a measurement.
{"material": "amorphous Hf₇₄Ti₂₆ oxide", "nominal_atomic_percent": {"Hf": 24.67, "O": 66.67, "Ti": 8.67}, "how_its_cells_were_made": "The learned potential PET-MAD-S 1.6 cooled 6 melts of about 102 atoms (starting temperature 4100 to 4500 K) at 90 to 99 K/ps, with its pressure corrected to DFT's, to 45% of their starting temperature, and then to 300 K in a few ps. VASP, in r²SCAN+rVV10 without spin, then relaxed each glass's atoms and volume at 0 K. Springs kept the hot anions from pairing. So fast a quench leaves more disorder than a real glass has, and the composition may really crystallise or unmix.", "cell": "Number 1 of 6. One cell's values scatter about the glass's.", "atoms_in_the_cell": {"Hf": 25, "O": 68, "Ti": 9}, "structure": {"method": "A learned potential's quench, last relaxed in r²SCAN+rVV10 by our DFT code.", "cubic_cell_side_angstrom": 10.66, "positions_angstrom": {"Hf": [[8.54, 5.5, 5.25], [3.81, 2.92, 4.59], [4.64, 1.39, 9.93], [9.7, 7.92, 7.28], [8.82, 3.38, 8.31], [0.62, 3.17, 6.24], [7.39, 2.62, 0.53], [9.96, 8.42, 10.42], [10.56, 0.76, 8.99], [6.24, 5.22, 2.85], [1.97, 7.93, 1.76], [9.57, 10.42, 1.97], [3.0, 6.23, 7.55], [9.54, 2.85, 3.01], [8.21, 10.41, 4.99], [6.53, 8.39, 2.94], [1.84, 2.15, 1.25], [10.6, 4.96, 0.15], [4.02, 10.46, 2.14], [10.11, 6.7, 3.01], [1.33, 0.48, 4.11], [6.48, 9.36, 10.2], [7.45, 5.99, 10.6], [3.82, 4.98, 0.15], [4.89, 8.17, 5.36]], "O": [[4.82, 3.5, 6.26], [8.26, 1.88, 4.46], [4.63, 9.23, 3.63], [9.32, 6.44, 0.86], [5.5, 1.97, 4.13], [10.11, 9.39, 8.64], [1.62, 7.03, 3.67], [3.37, 3.04, 10.01], [2.69, 3.94, 1.6], [1.6, 1.96, 7.7], [3.44, 8.91, 0.86], [1.97, 10.29, 8.53], [2.09, 4.18, 4.43], [6.8, 0.78, 6.26], [4.54, 9.94, 9.52], [8.53, 4.26, 10.28], [1.05, 7.28, 7.2], [6.21, 7.38, 9.77], [0.0, 4.09, 8.91], [4.29, 5.07, 8.73], [10.1, 10.4, 4.01], [6.68, 6.85, 1.62], [5.53, 6.82, 3.98], [1.01, 2.08, 10.08], [5.78, 9.59, 1.4], [3.08, 7.12, 5.71], [6.97, 5.3, 8.55], [10.49, 8.46, 1.98], [1.3, 8.03, 10.49], [2.15, 9.72, 2.84], [4.28, 9.76, 6.61], [4.38, 4.51, 3.38], [3.34, 7.61, 8.89], [7.76, 3.85, 2.17], [0.24, 2.28, 4.54], [2.04, 4.42, 7.23], [8.02, 6.86, 6.64], [6.69, 8.98, 7.94], [1.9, 5.17, 9.94], [8.14, 6.73, 3.6], [5.68, 1.63, 0.96], [8.56, 1.5, 1.7], [10.23, 7.21, 5.13], [9.73, 4.43, 6.5], [8.26, 9.27, 0.46], [9.21, 9.51, 6.34], [0.02, 3.49, 1.41], [4.32, 1.25, 7.82], [6.73, 8.93, 5.09], [2.59, 1.48, 5.53], [7.94, 9.79, 3.06], [6.02, 2.95, 9.33], [8.83, 1.81, 9.61], [5.17, 6.74, 6.94], [7.27, 3.35, 6.98], [7.01, 4.4, 4.63], [3.1, 0.74, 0.5], [9.88, 1.95, 7.3], [0.94, 5.9, 1.77], [10.54, 10.43, 0.16], [3.46, 6.38, 1.62], [5.82, 4.71, 0.7], [6.53, 0.5, 9.2], [1.66, 9.68, 5.64], [0.42, 1.22, 2.31], [9.84, 4.77, 3.76], [2.99, 1.53, 3.02], [8.9, 7.15, 9.11]], "Ti": [[6.76, 2.55, 5.29], [6.64, 7.09, 7.9], [2.55, 5.22, 3.0], [5.82, 10.6, 7.54], [2.86, 0.35, 7.05], [1.83, 3.44, 8.92], [5.68, 4.0, 7.92], [1.39, 7.86, 5.42], [2.85, 9.07, 9.72]]}}, "density": {"method": "The volume that VASP's r²SCAN+rVV10 gave after the learned potential's quench.", "known_error": "It was 4% from the measured density (root mean square) in 45 oxide glasses and dense films.", "g_per_cm3": 8.2}, "thermal_conductivity": {"method": "Calculated by the harmonic theory of Allen and Feldman, in r²SCAN+rVV10 without spin, by our plane-wave PAW DFT code. That relaxed the cell's atoms again at its volume, to 0.003 eV/Å, and found its force constants by perturbation theory, at 500 eV and Γ. They were interpolated to 4×4×4 wavevectors, with the long-ranged forces of the Born charges. A mode's diffusivity sums its couplings to the others by the heat flux, and we gave that sum's delta function a Gaussian's standard deviation of 1.1 meV, which is four spacings of the lower half of the modes. The modes have Bose–Einstein statistics, and the structure is frozen at every temperature. Anharmonicity, the long free paths of sound waves, any electrons' heat and a film's interfaces are left out.", "known_error": "It usually reads low, and it failed its check on films. For about 55 bulk oxide glasses at room temperature, it gave a median 0.8 of the measured value, and 0.65 to 1.1 for eight in ten. About a quarter of those were measured as diffusivities, which we multiplied by our own heat capacities. For 19 oxide and nitride films the median was 0.8 too, but that range was 0.5 to 1.6, and it predicted the changes between one laboratory's films no better than assuming none. In–Zn and In–Ga–Zn oxides read 0.45 to 0.75, and no oxide of Hf or Zr could be checked. Other temperatures are nearly unchecked, and the cold values can be much lower still, as Si₃N₄'s was at 100 K.", "at_300_k_w_per_m_k": 0.9, "along_x_y_and_z_at_300_k_w_per_m_k": [0.852, 0.884, 0.966], "by_temperature_w_per_m_k": {"100 K": 0.416, "150 K": 0.591, "200 K": 0.727, "250 K": 0.828, "300 K": 0.9, "400 K": 0.993, "500 K": 1.04, "600 K": 1.08}}, "dielectric_response": {"method": "Perturbation theory in r²SCAN+rVV10 by our DFT code, on a shifted 2×2×2 mesh, with the ions' part from the harmonic modes at Γ. One soft mode can dominate that part in a cell.", "known_error": "These weren't themselves checked against measurements. In 356 oxide cells both constants were a median 2% above those of a method in VASP, whose static constant erred by about 25% against measured oxides. That one was 1.6 to 1.8 times too high for five of nine films with much La or Zr, and only 0.4 to 0.6 of the four highest measured constants, those of Nb₂O₅, SrTa₂O₆, LaLuO₃ and a bismuth borate.", "electronic_dielectric_constant": 4.75, "static_dielectric_constant": 23.3, "mean_born_charges_e": {"Hf": 5.17, "O": -2.55, "Ti": 4.95}}, "run_times": ["r²SCAN+rVV10 relaxation, perturbation theory with a field and Allen–Feldman sums in our DFT code (102 atoms): 829 s on 16 vCPUs (AMD EPYC)."]}